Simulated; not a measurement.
{"formula": "AgIn3P2Se2", "space_group": "P-4m2", "property": "effective masses", "method": {"name": "r²SCAN+rVV10 without spin–orbit coupling or phonons, as the bare bands' conductivity masses, averaged over each edge's carriers at 300 K", "program": "The DFT code and BoltzTraP2 26.3.1"}, "notes": ["A carrier's mass is the harmonic mean over directions.", "The distance to the next band is the least at one k-point, among the states within 0.1 eV of the edge.", "Spin–orbit coupling on its heavy atoms can change the masses markedly.", "Spin–orbit coupling splits a degenerate valence top, and can make the holes' density-of-states mass lighter.", "The remaining notes are on the crystal's structure and ground state.", "r²SCAN+rVV10 puts Cu's and Ag's filled d levels too high, so such a compound's gap is typically 0.6 to 1.1 eV too narrow, and can close."], "caution": "Some of these results are doubtful; see the notes after them.", "structure": {"cell": {"a": 4.173, "c": 12.184}, "sites": [["Ag", "1a", 0, 0, 0], ["In", "1d", 0, 0, 0.5], ["In", "2f", 0.5, 0.5, 0.2598], ["P", "2g", 0, 0.5, 0.3796], ["Se", "2g", 0, 0.5, 0.8686]], "relaxed_in": "r²SCAN+rVV10", "starting_structure": "a calculated one, made by putting other elements into a structure from the Materials Project or the Crystallography Open Database and relaxing it with the learned potential PET-OMat"}, "values": {"electron_mass_mₑ": 0.075, "electron_masses_by_direction_mₑ": {"in the ab plane": 0.069, "along c": 0.09}, "electron_density_of_states_mass_mₑ": 0.068, "effective_density_of_conduction_states_at_300_K_per_cm3": 4.5e+17, "conduction_bottom_at": "Γ", "distance_to_the_next_conduction_band_eV": 1.3, "hole_mass_mₑ": 0.7, "hole_masses_by_direction_mₑ": {"in the ab plane": 0.58, "along c": 1.2}, "hole_density_of_states_mass_mₑ": 1.7, "effective_density_of_valence_states_at_300_K_per_cm3": 5.4e+19, "valence_top_at": "Γ", "distance_to_the_next_valence_band_eV": 0.0}, "ground_state": {"method": "r²SCAN+rVV10", "program": "dft", "energy_above_hull_meV_per_atom": 12, "magnetic_order": "none"}, "notes_on_the_results": {"notes": ["Two bands meet at the valence top.", "The gap of these bands, 0.43 eV, is well under HSE06's with spin–orbit coupling, 0.91, so a light band's mass is probably too light."], "on_the_method": {"known_error": "These bands' gap is far from HSE06's, which our tests don't cover, and a light band's mass can then be off by a factor of two or more."}}, "run_times": {"this_property": ["r²SCAN+rVV10 single point with band energies (8 atoms, 128 k-points, bands at 40 k-points): 15 s on 4 vCPUs (AMD EPYC).", "r²SCAN+rVV10 single point with band energies, 5 runs (8 atoms, 128 k-points): from 21 s (bands at 255 k-points) to 40 s (bands at 320 k-points) on 16 vCPUs, summing to 2.3 min.", "BoltzTraP2, band interpolation and Boltzmann transport (8 atoms, 4 bands, 617 irreducible k-points): 11 s on 4 vCPUs (AMD EPYC).", "Together these used 38 vCPU-minutes."]}}